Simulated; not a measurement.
{"formula": "Ti(IO3)4", "space_group": "P-1", "property": "relaxed structure and formation energy", "method": {"name": "r²SCAN", "program": "our DFT code", "known_error": "On layered and molecular crystals in our tests, it missed measured formation enthalpies by 0.09 eV per atom on average, and without dispersion forces made volumes 4% too large. Its competing phases and elements may have used any of our builds. Put on one zero, their energies agreed within 0.13 meV per atom in nine of ten, but about one magnetic run in fifty ended in another state."}, "notes": ["A learned potential took the relaxation's first steps, and DFT finished it. No distortion of lower symmetry was looked for, except any that an order of spins or orbitals brings, so the crystal may be unstable against one.", "The values with spin–orbit coupling rest on a further run, with no atom moved. All the others leave it out. In our tests on six compounds, our DFT code and VASP differed by 0.01 eV per atom on average in the coupling's effect on the formation energy.", "The hull is built from a list of measured and predicted phases of these elements, in the same method. Most of those were relaxed by a learned potential and then loosely by DFT, which in a few left the potential's cell as it was.", "In our tests the cohesive energies of 22 transition metals missed by 0.4 eV per atom on average, and a compound carries its elements' errors in proportion.", "A label such as I1 counts that element's sites, in the structure's order.", "Our list of phases has no other structure of this formula, so none was compared.", "The gap in r²SCAN is typically 20 to 30% too narrow, by our tests."], "structure": {"cell": {"a": 5.38, "b": 6.813, "c": 7.521, "alpha": 89.91, "beta": 75.39, "gamma": 77.88}, "sites": [["Ti", "1a", 0, 0, 0], ["I", "2i", 0.0761, 0.3149, 0.3216], ["I", "2i", 0.4818, 0.2611, 0.7768], ["O", "2i", 0.0621, 0.738, 0.872], ["O", "2i", 0.1551, 0.4423, 0.6124], ["O", "2i", 0.262, 0.9036, 0.1304], ["O", "2i", 0.2751, 0.0743, 0.7991], ["O", "2i", 0.3389, 0.8005, 0.4557], ["O", "2i", 0.3483, 0.4045, 0.1828]], "relaxed_in": "r²SCAN", "before_relaxation": {"source": "a calculated one from the Open Quantum Materials Database", "space_group": "P-1", "cell": {"a": 5.358, "b": 6.61, "c": 7.392, "alpha": 89.69, "beta": 74.19, "gamma": 76.98}, "sites": [["Ti", "1a", 0, 0, 0], ["I", "2i", 0.0807, 0.3084, 0.3237], ["I", "2i", 0.4795, 0.2703, 0.7709], ["O", "2i", 0.0681, 0.7236, 0.8751], ["O", "2i", 0.1554, 0.4305, 0.6052], ["O", "2i", 0.256, 0.9062, 0.1397], ["O", "2i", 0.2862, 0.0666, 0.7901], ["O", "2i", 0.3256, 0.7977, 0.4699], ["O", "2i", 0.356, 0.4048, 0.1776]]}}, "values": {"formation_energy_eV_per_atom": -0.783, "energy_above_hull_meV_per_atom": 0, "cohesive_energy_eV_per_atom": 3.36, "band_gap_eV": 2.81, "gap_is_direct": false, "least_direct_gap_eV": 2.89, "density_g_per_cm3": 4.77, "volume_Å3_per_atom": 15.32, "magnetic_order": "none", "formation_energy_with_spin_orbit_eV_per_atom": -0.768, "band_gap_with_spin_orbit_eV": 2.78, "least_direct_gap_with_spin_orbit_eV": 2.86, "dimensions_of_bonding": 1, "is_polar": false, "nearest_neighbours_Å": {"I–O": 1.77, "Ti–O": 1.92}, "neighbours": {"Ti": "6 O (2 at 1.92, 2 at 1.95 and 2 at 1.98 Å) [TiO₆ octahedron]", "I1 and I2": "3 O at 1.77 to 1.86 Å [IO₃ trigonal pyramid]", "O1, O3 and O4": "1 I at 1.84 to 1.86 Å and 1 Ti at 1.92 to 1.98 Å (I–O–Ti 126 to 163°)", "O2, O5 and O6": "1 I at 1.77 to 1.83 Å"}, "lowest_mixture_of_other_formulas": [{"formula": "TiO(IO3)2", "space_group": "Cmc2_1", "share_of_atoms": 0.588, "formation_energy_eV_per_atom": -1.162, "structure_is_from": "the Materials Project"}, {"formula": "I2O5", "space_group": "P2_1/c", "share_of_atoms": 0.412, "formation_energy_eV_per_atom": -0.221, "structure_is_from": "the Materials Project"}], "energy_above_that_mixture_meV_per_atom": -9}, "measured": ["Measured on Ti(IO3)4 (phase not stated): density 4.08 g/cm³ (305 K, pycnometry)."], "notes_on_the_results": {"notes": ["Through its 6 O, Ti shares corners with 6 I. Through its 3 O, I1 shares a corner with 1 Ti. Through its 3 O, I2 shares corners with 2 Ti.", "The strongest bonds, judged by their lengths, form chains, and the shortest contact between those is I–O at 2.51 Å.", "The formation energy is relative to ω-Ti (lower in r²SCAN than its usual form), solid I₂ and O₂ molecules.", "The relaxed crystal is itself among the listed phases, one from OQMD.", "No moments survive from a start with parallel spins.", "The band gap is indirect, from a point near k = (0.25, 0.27, 0.56) to the zone-boundary point k = (0, 0.5, −0.5). The least direct gap lies at the zone-boundary point k = (0, 0.5, −0.5). Here k is in the reciprocal axes of the conventional cell."]}, "run_times": {"relaxation_and_ground_state": ["The learned potential PET-MAD, first guess at the structure, which DFT may not use (17 atoms): 10 s on 4 vCPUs (AMD EPYC).", "Our DFT code, r²SCAN single point (17 atoms, 45 k-points, spin-polarised): 10 s on 16 vCPUs (AMD EPYC).", "Our DFT code, r²SCAN single point (17 atoms, 30 k-points): 10 s on 4 vCPUs (AMD EPYC).", "Our DFT code, r²SCAN relaxation, 2 runs (17 atoms): 18 s (168 k-points, 2 steps) and 22 s (45 k-points, 14 steps) on 16 vCPUs (AMD EPYC).", "Our DFT code, r²SCAN single point with band energies, 2 runs (17 atoms, 45 k-points): 8 s (bands at 38 k-points) and 20 s (bands at 144 k-points) on 16 vCPUs (AMD EPYC).", "Our DFT code, r²SCAN+SOC single point with band energies (17 atoms, 30 k-points, bands at 15 k-points): 11 s on 16 vCPUs (AMD EPYC).", "Together these used 25 vCPU-minutes."]}}